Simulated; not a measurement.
{"formula": "Sr2Pt4Zn3In", "space_group": "P-4m2", "property": "optical response and colour of a metal", "method": {"name": "r²SCAN", "program": "dft", "known_error": "In our tests on 21 metals, its reflectance near 633 nm missed the measured one by 4 percentage points in the median, but by 19 to 28 in copper, TiN and AuAl₂, and in an earlier test by 38 in VN."}, "notes": ["The spectrum is that of independent particles, without local fields or spin–orbit coupling. The free electrons' damping isn't calculated, but taken as 0.1 eV. The transitions between bands are smeared by 0.1 eV, and their lifetimes, which would smooth peaks and dips, are left out.", "A reflectance is a flat surface's at normal incidence, and the colour is that of its mirror reflection in daylight. They and ε are means over polarisations. The film is free-standing and has that mean ε, and the sunlight is AM1.5G. The sphere is far smaller than the wavelength, and a value for a range is a mean over photon energy.", "The lowest plasmon is taken as the first energy at which ε₁ rises through zero with an ε₂ under 2, or under 5 if that zero is sharp. The strongest peak of energy loss can lie far higher. Over 8 eV ε₁ often grazes zero, so the plasmon can be many eV wide, and another zero could have counted. Its energy hasn't been tested against measurement."], "values": {"unscreened_plasma_energy_of_free_electrons_eV": 4.32, "least_unscreened_plasma_energy_over_polarisations_eV": 3.58, "polarisation_of_plasmon_and_onset": "across c", "lowest_plasmon_eV": 10.72, "interband_onset_eV": null, "reflectance_percent": {"450 nm": 53, "550 nm": 63, "633 nm": 65, "650 nm": 65}, "permittivity_at_633_nm": {"ε1": -9.5, "ε2": 16}, "interband_ε2": {"0.5 eV": 50, "0.75 eV": 47, "1 eV": 40, "1.25 eV": 35, "1.5 eV": 25, "2 eV": 16, "3 eV": 8.4, "5 eV": 5.1}, "plasmonic_quality_−ε1/ε2_at_633_nm": 0.58, "colour_CIELAB": {"L*": 83, "a*": 0, "b*": 8, "C*": 8}, "sunlight_absorbed_by_an_opaque_piece_percent": 35, "daylight_through_a_10_nm_film_percent": 31, "width_of_hyperbolic_range_eV": 0.0, "absorption_of_a_small_sphere_in_water_um2_per_um3": {"400 to 700 nm": 23, "700 to 1350 nm": 4.8}, "mean_interband_ε2_from_800_to_2500_nm": 39}, "structure": {"cell": {"a": 4.323, "c": 10.825}, "sites": [["Sr", "2g", 0, 0.5, 0.2343], ["Pt", "1a", 0, 0, 0], ["Pt", "1b", 0.5, 0.5, 0], ["Pt", "2g", 0, 0.5, 0.6432], ["Zn", "1c", 0.5, 0.5, 0.5], ["Zn", "2g", 0, 0.5, 0.8759], ["In", "1d", 0, 0, 0.5]], "relaxed_in": "r²SCAN", "starting_structure": "a calculated one from the Alexandria database"}, "ground_state": {"method": "r²SCAN", "program": "dft", "energy_above_hull_meV_per_atom": 30, "magnetic_order": "none"}, "notes_on_the_results": {"notes": ["The free electrons' plasma energy is 4.32 eV (4.7 across c and 3.6 along c). The plasmon is given for light polarised across c, where the crystal conducts best. That polarisation's ε₁ first rises through zero at 6.42 eV, but with an ε₂ of 2.6 that is too damped to count as a plasmon. With such a loss a zero counts only if its width is under a fifth of its energy, and this one's width is 1.90 eV. The lowest zero that is sharp, or has little loss, is the plasmon at 10.72 eV.", "For light polarised across c, the ε₂ of the transitions between bands is already over 1 at 0.3 eV, the lowest energy that is looked at, so no onset is given. A clear window, in which it stays under 1 just above the plasmon, is looked for only where the plasmon lies under 5 eV.", "At 633 nm, by axis, ε is −6.0 + 18i across c and −17 + 14i along c. Depending on the polarisation, it reflects 59% across c and 75% along c, a contrast of 16 points.", "The absorption of a small sphere of it in water has no strong, clear peak between 0.5 and 5 eV, but rises to 90 μm² per μm³ by 5 eV. The sphere's plasmon needs ε₁ near −3.5 and a small ε₂.", "From 4.19 eV to 4.88 eV, ε₁ is negative for one polarisation and positive for another, and that is the widest of several such stretches. But to count as hyperbolic it has to be larger in size than ε₂ in both, and no such range is 0.05 eV wide. Within that stretch it comes nearest at 4.72 eV, where ε is −1.7 + 4.1i across c and 0.96 + 6.5i along c."]}, "run_times": {"this_property": ["r²SCAN single point with independent-particle optics (10 atoms, 294 k-points, 147-point k-mesh for the optics, 162 bands, k·p interpolation between the k-points): 2.0 min on 4 vCPUs (AMD EPYC)."]}}